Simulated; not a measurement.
{"formula": "Ca2LaAgS4", "space_group": "P2/m", "property": "lattice thermal conductivity", "of": {"temperature_K": 300}, "method": {"name": "harmonic phonons by finite displacements in r²SCAN", "program": "Our DFT code for the forces and phonopy 4.13 for the interpolation, with our own scripts for the force constants and sums", "known_error": "In our tests of r²SCAN, 11 of 136 crystals with a measured structure had an imaginary mode, and in 7 crystals whose lowest mode was at 20i to 73i cm⁻¹, VASP's lay within 9 cm⁻¹ of it."}, "notes": ["The remaining notes are on the crystal's structure and ground state.", "r²SCAN puts Cu's and Ag's filled d levels too high, so such a compound's gap is typically 0.6 to 1.1 eV too narrow, and can close."], "caution": "Some of these results are doubtful; see the notes after them.", "values": {"conductivity_W_per_m_K": null}, "structure": {"cell": {"a": 6.871, "b": 4.11, "c": 7.081, "beta": 109.26}, "sites": [["Ag", "1a", 0, 0, 0], ["Ca", "1f", 0, 0.5, 0.5], ["Ca", "1g", 0.5, 0, 0.5], ["La", "1e", 0.5, 0.5, 0], ["S", "2m", 0.2494, 0, 0.7441], ["S", "2n", 0.253, 0.5, 0.2553]], "relaxed_in": "r²SCAN", "starting_structure": "a calculated one from the Alexandria database"}, "ground_state": {"method": "r²SCAN", "program": "our DFT code", "energy_above_hull_meV_per_atom": 80, "magnetic_order": "none"}, "notes_on_the_results": {"notes": ["No conductivity was calculated, since the Boltzmann equation needs every phonon to be real.", "There are imaginary modes at 8 of the 10 wavevectors that were calculated. The lowest calculated mode is 26i cm⁻¹ at Γ. It has 76% of its kinetic energy on Ag, and moves the atoms mostly along b. Ag moves furthest. So the crystal would distort at 0 K, unless zero-point motion prevents it. Heat can make such a structure stable, which harmonic phonons can't show."]}, "run_times": {"this_property": ["Our DFT code, r²SCAN single point, 25 runs (8 atoms, 128 k-points): 29 to 53 s each on 4 vCPUs (Intel Xeon), summing to 19 min.", "Our DFT code, r²SCAN single point, 77 runs: from 15 s (16 atoms, 4×4×4 k-mesh) to 82 s (32 atoms, 32 k-points) on 16 vCPUs (Intel Xeon), summing to 38 min.", "Our DFT code, r²SCAN DFPT permittivity and Born charges with their ground state (8 atoms, 80 k-points, further k-points of its own for the field's response): 24 s on 16 vCPUs (Intel Xeon).", "phonopy, phonon spectrum and thermal properties from given force constants (8 atoms): 2 s on 4 vCPUs (AMD EPYC).", "phonopy, phonon density of states from given force constants (8 atoms): 2 s on 4 vCPUs (AMD EPYC).", "Together these used 12 vCPU-hours."]}}